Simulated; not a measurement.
{"step": "HfI4* → HfI3* + I*", "face": "HfSi(210)", "about": "Part of a network of reactions for the thermal atomic layer deposition of HfSi on itself. The slab was cut from the crystal at rev-vdW-DF2's lattice (a = 6.878, b = 3.778, c = 5.234 Å), and is 6.0 Å thick, with its lowest 42% of atoms held and Si outermost. In rev-vdW-DF2 it had the lowest surface energy of 39 endings of 9 low-index faces that aren't polar, each in its smallest cell, at chemical potentials midway between those of the film's equilibria with its two neighbouring solids. In rev-vdW-DF2's tests of this slab with Cl, CO and an adatom, a finer k-mesh than the energies' moved an energy of adsorption by up to 0.004 eV (0.2%), a wider cell (where the site was the same) by 0.009 eV (0.5%), and more held layers by 0.07 eV (4.1%), where the percentages are of those energies' mean size.", "method": "Plane-wave PAW DFT in our DFT code. rev-vdW-DF2 made the structures and vibrations, from starts that learned potentials proposed, and r²SCAN+rVV10, optB88-vdW and RPBE are single points on those structures. optB88-vdW is close kin to rev-vdW-DF2, so their agreement shows little, and RPBE has no dispersion, so it binds large fragments too weakly. A star marks what is adsorbed. Each fragment is alone in its cell on a clean face, where a film that grows is crowded and rough. Energies are electronic, with no zero-point energy unless they say so. The slab is Hf24Si24, with its lowest 20 atoms held, in a cell of 1.07 nm² by 22.5 Å, with a dipole correction. Its k-mesh is 2×2 shifted for structures and 3×3 for energies, which are extrapolated from a Gaussian smearing of 0.2 eV. Each energy had a search for lower electronic states. rev-vdW-DF2's also tested for a magnet, and the other methods have spin only where it found one. Wavenumbers are with the slab held still, so by the reduced mass the stretch of a bond to one of its atoms is too low, by up to about half where that atom is much the lighter. Reactants and products are each at their lowest found, and apart, from runs that aren't among those timed here. For a metal complex that any cycle doses, a whole silane, H2, O2, O3 and N2O, that is only among the forms in which it lands from the gas. Free molecules and solids were relaxed in rev-vdW-DF2 too, in cells and meshes of their own, and each method has one cutoff for them and the slab. Atoms count as bonded within 1.22 times the sum of their covalent radii plus 0.1 Å, and hollows of different stacking aren't told apart.", "search": "The learned potential PET-MAD began 18 scans and 40 guesses with the bonds half made, and refined the lowest, which it also tried at 24 other places. Another learned potential climbed from 32 copies of the lowest tops. DFT tried 3 of the lowest paths, and a lower one may exist. Moves between sites and conformers are taken to be faster than the step. One calculator jumped between all these structures, which is the likely cause of any warning on its trajectory's energy.", "known_errors": ["Against 15 barriers of small molecules on Ru, Rh, Ir and NiAl, derived from measurements (three are those of functionals that match molecular beams, one of them RPBE), the mean absolute error was 0.41 eV (46% of the mean size) in rev-vdW-DF2, 0.50 (55%) in r²SCAN+rVV10, 0.35 (39%) in optB88-vdW and 0.16 (18%) in RPBE. On average rev-vdW-DF2 put the 7 from the gas 0.56 eV (77%) too low, the 5 splittings on the surface 0.29 eV (31%) too low and the 3 recombinations 0.28 eV (22%) too high. In rev-vdW-DF2, 29 differences between them of over 0.2 eV (0.87 on average) were 58% off, and 86% had the right sign. So rev-vdW-DF2 missed our pass mark (0.2 eV and 25%, with differences under 50% off and 85% right in sign). RPBE met it. Trends between faces are barely tested. No measured case had a halogen, a precursor or a large ligand, or was on Mo or a silicide.", "In all 26 whole reactions that were checked against tabulated enthalpies (of metal halides, carbonyls and RuO₄), all four methods put the way from the gaseous precursor to the film too far uphill, by a mean 1.6 to 1.9 eV a molecule (47% to 57% of the mean size). Their spread doesn't show this error, and how it's shared among the steps is unknown.", "A random 162 steps were searched again on PET-MAD alone, about three times as hard and from another seed. In rev-vdW-DF2 its top was over 0.1 eV lower (about 14% of a typical barrier) in 24, and that much higher in 11. Only 10 of the lower ones were converged saddles that lead to the products, and those were at most 0.5 eV lower.", "As a test of the program alone, VASP made r²SCAN+rVV10 single points on the same structures for 1099 steps of smaller fragments without spin. Its barriers differed from our DFT code's by a mean 0.004 eV (0.6% of their mean size), and by at most 0.03."], "outcome": "The top is a saddle that was converged on DFT's forces, with a negative curvature along its mode. DFT relaxations from its two sides gave the structures before and after it. Those could stop at 0.05 eV/Å, so either may be a shelf and no true minimum.", "top_above_the_reactants_eV": {"rev-vdW-DF2": 0.17, "r²SCAN+rVV10": 0.18, "optB88-vdW": 0.19, "RPBE": 0.22, "range": "0.05 eV, 26% of their mean size (0.02 eV without RPBE)"}, "top_above_the_free_molecule_eV": {"rev-vdW-DF2": -3.25, "r²SCAN+rVV10": -3.38, "optB88-vdW": -3.2, "RPBE": -1.24, "range": "2.14 eV, 77% of their mean size (0.18 eV without RPBE)", "signs": "agree"}, "reaction_energy_eV": {"rev-vdW-DF2": 0.05, "r²SCAN+rVV10": 0.03, "optB88-vdW": 0.04, "RPBE": -0.16, "range": "0.21 eV, of values near zero (0.02 eV without RPBE)", "signs": "differ, but only by RPBE's"}, "rates": {"about": "By transition-state theory, at kT/h over the highest in free energy of the top and the two sides, with no tunnelling, diffusion or count of equivalent paths. Where two fragments meet, a constant is per site, and is to be multiplied by both coverages. The adsorbate's atoms vibrate harmonically on a rigid slab, with imaginary modes and those under 50 cm⁻¹ raised to that, which understates the entropy of what is loosely bound.", "°C": [200, 300, 400], "forward": {"rev-vdW-DF2_zero_point_change_to_the_top_eV": 0.0, "rev-vdW-DF2_prefactor_over_the_top_at_300_°C_per_s": "1.7e+12", "log10_rate_constant_per_s": {"rev-vdW-DF2": [10.5, 10.8, 11.0], "r²SCAN+rVV10": [10.3, 10.7, 10.9], "optB88-vdW": [10.2, 10.6, 10.8], "RPBE": [9.9, 10.3, 10.6], "range": [0.6, 0.5, 0.4], "range_without_RPBE": [0.3, 0.2, 0.2]}}, "backward": {"rev-vdW-DF2_zero_point_change_to_the_top_eV": 0.0, "rev-vdW-DF2_prefactor_over_the_top_at_300_°C_per_s": "1.1e+12", "log10_rate_constant_per_s": {"rev-vdW-DF2": [10.8, 11.0, 11.1], "r²SCAN+rVV10": [10.5, 10.8, 11.0], "optB88-vdW": [10.5, 10.7, 10.9], "RPBE": [8.1, 8.8, 9.2], "range": [2.7, 2.2, 1.9], "range_without_RPBE": [0.3, 0.3, 0.2]}}, "from_the_gas": {"about": "Of an ideal gas that is trapped at every collision, and then either leaves or takes this step, on 15 sites a nm².", "collisions_per_site_and_s_at_10_Pa": [3100.0, 2800.0, 2600.0], "log10_chance_per_collision": {"rev-vdW-DF2": [0.0, 0.0, 0.0], "r²SCAN+rVV10": [0.0, 0.0, 0.0], "optB88-vdW": [0.0, 0.0, 0.0], "RPBE": [0.0, 0.0, 0.0], "range": [0.0, 0.0, 0.0], "range_without_RPBE": [0.0, 0.0, 0.0]}}}, "in_rev-vdW-DF2": {"apart": {"HfI4*": "Hf to 2 Hf and 2 Si; I to 1 Hf (×3); I to 2 Hf", "HfI3*": "Hf to 3 Hf and 2 Si; I to 1 Hf (×3)", "I*": "I to 1 Hf"}, "along_the_path": {"before": {"eV_against_the_top_on_the_structures_mesh": -0.16, "parting_Hf1–I5_Å": 2.96, "bonded": "Hf to 2 Hf and 2 Si; I to 1 Hf (×3); I to 2 Hf"}, "top": {"eV_against_the_top_on_the_structures_mesh": 0.0, "parting_Hf1–I5_Å": 3.47, "bonded": "Hf to 3 Hf and 2 Si; I to 1 Hf (×3); I to 2 Hf"}, "after": {"eV_against_the_top_on_the_structures_mesh": -0.12, "parting_Hf1–I5_Å": 4.45, "bonded": "Hf to 3 Hf and 2 Si; I to 1 Hf (×3); I to 2 Hf"}}, "at_the_top": {"bonds_to_the_slab_Å": {"Hf1–Si(s)": [2.56, 2.77], "Hf1–Hf(s)": [3.32, 3.52, 3.78], "I2–Hf(s)": [2.99], "I3–Hf(s)": [2.98], "I4–Hf(s)": [3.18], "I5–Hf(s)": [3.04, 3.38]}, "own_bonds_Å": {"Hf1–I2": 2.82, "Hf1–I3": 2.85, "Hf1–I4": 2.82, "Hf1–I5": 3.47}, "bader_charge_e": -0.61, "bader_charges_e": {"Hf1": 1.55, "I2": -0.55, "I3": -0.55, "I4": -0.54, "I5": -0.53}, "work_function_eV": {"clean": 4.4, "with_it": 4.37}, "d_band_centre_of_the_bonded_atoms_when_clean_eV": 1.41, "largest_move_of_a_slab_atom_Å": 0.33, "wavenumbers_cm-1": "20i 30 32 39 51 58 64 68 80 88 95 111 133 154 165", "structure_Å": "Hf1 0.00 0.00 1.74; I2 2.41 -1.13 2.67; I3 0.37 2.68 2.65; I4 -2.77 0.19 2.26; I5 -0.98 -3.30 2.16; Si(s) 0.70 0.67 -0.85; Hf(s) -2.03 0.66 -0.80; Hf(s) 2.50 -1.39 -0.31; Hf(s) 0.10 3.19 -0.27; Si(s) -0.23 -1.48 -0.33; Hf(s) 0.35 -4.05 -0.85; Hf(s) -2.65 -2.62 -0.29"}}, "run_times": ["a search for a fragment's poses with the learned potential PET-MAD (53 atoms): 503 s on 16 vCPUs (AMD EPYC).", "a search for a step's saddles with the learned potential PET-MAD (53 atoms): 218 s on 16 vCPUs (AMD EPYC).", "rev-vdW-DF2 search for a saddle and its ends in our DFT code, with the learned potential PET-MAD choosing the steps (53 atoms): 839 s on 16 vCPUs (Intel Xeon).", "rev-vdW-DF2 relaxation of a slab in our DFT code (48 atoms): 69 s on 16 vCPUs (Intel Xeon).", "rev-vdW-DF2 single point on a slab in our DFT code, with a search for lower electronic states, 3 runs (48 to 53 atoms): 25 to 431 s each on 16 vCPUs (Intel Xeon).", "r²SCAN+rVV10 single point on a slab in our DFT code, with a search for lower electronic states, 2 runs (48 to 53 atoms): 90 to 154 s each on 16 vCPUs (AMD EPYC).", "optB88-vdW single point on a slab in our DFT code, with a search for lower electronic states, 2 runs (48 to 53 atoms): 47 to 50 s each on 16 vCPUs (AMD EPYC).", "RPBE single point on a slab in our DFT code, with a search for lower electronic states, 2 runs (48 to 53 atoms): 24 to 62 s each on 16 vCPUs (AMD EPYC, Intel Xeon).", "searches for saddles and their ends with a learned potential, and not DFT (53 atoms): 16 s on one shared H100.", "rev-vdW-DF2 force constants of an adsorbate by finite differences in our DFT code (53 atoms): 1,013 s on 16 vCPUs (Intel Xeon)."]}